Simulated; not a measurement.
{"formula": "HfRh5In4", "space_group": "P4/mmm", "property": "optical response and colour of a metal", "method": {"name": "r²SCAN", "program": "dft", "known_error": "In our tests on 21 metals, its reflectance near 633 nm missed the measured one by 4 percentage points in the median, but by 19 to 28 in copper, TiN and AuAl₂, and in an earlier test by 38 in VN."}, "notes": ["The spectrum is that of independent particles, without local fields or spin–orbit coupling. The free electrons' damping isn't calculated, but taken as 0.1 eV. The transitions between bands are smeared by 0.1 eV, and their lifetimes, which would smooth peaks and dips, are left out.", "A reflectance is a flat surface's at normal incidence, and the colour is that of its mirror reflection in daylight. They and ε are means over polarisations. The film is free-standing and has that mean ε, and the sunlight is AM1.5G. The sphere is far smaller than the wavelength, and a value for a range is a mean over photon energy.", "The lowest plasmon is taken as the first energy at which ε₁ rises through zero with an ε₂ under 2, or under 5 if that zero is sharp. The strongest peak of energy loss can lie far higher. Over 8 eV ε₁ often grazes zero, so the plasmon can be many eV wide, and another zero could have counted. Its energy hasn't been tested against measurement."], "structure": {"cell": {"a": 3.262, "c": 15.62}, "sites": [["Hf", "1a", 0, 0, 0], ["Rh", "1d", 0.5, 0.5, 0.5], ["Rh", "2h", 0.5, 0.5, 0.0968], ["Rh", "2h", 0.5, 0.5, 0.2997], ["In", "2g", 0, 0, 0.2015], ["In", "2g", 0, 0, 0.3999]], "relaxed_in": "r²SCAN", "starting_structure": "a calculated one from the Alexandria database"}, "values": {"unscreened_plasma_energy_of_free_electrons_eV": 3.63, "least_unscreened_plasma_energy_over_polarisations_eV": 2.52, "polarisation_of_plasmon_and_onset": "across c", "lowest_plasmon_eV": 12.57, "interband_onset_eV": null, "reflectance_percent": {"450 nm": 42, "550 nm": 45, "633 nm": 48, "650 nm": 47}, "permittivity_at_633_nm": {"ε1": 2.3, "ε2": 16}, "interband_ε2": {"0.5 eV": 41, "0.75 eV": 37, "1 eV": 28, "1.25 eV": 21, "1.5 eV": 17, "2 eV": 15, "3 eV": 10, "5 eV": 12}, "colour_CIELAB": {"L*": 73, "a*": 0, "b*": 4, "C*": 4}, "sunlight_absorbed_by_an_opaque_piece_percent": 48, "daylight_through_a_10_nm_film_percent": 31, "width_of_hyperbolic_range_eV": 0.0, "absorption_of_a_small_sphere_in_water_um2_per_um3": {"400 to 700 nm": 17, "700 to 1350 nm": 6.9}, "mean_interband_ε2_from_800_to_2500_nm": 28}, "ground_state": {"method": "r²SCAN", "program": "dft", "energy_above_hull_meV_per_atom": 33, "magnetic_order": "none"}, "notes_on_the_results": {"notes": ["The free electrons' plasma energy is 3.63 eV (4.1 across c and 2.5 along c). The plasmon is given for light polarised across c, where the crystal conducts best. That polarisation's ε₁ first rises through zero at 1.58 eV, but with an ε₂ of 16 that is too damped to count as a plasmon. The lowest zero that is sharp, or has little loss, is the plasmon at 12.57 eV.", "Up to 8 eV, the mean ε₂ of the transitions between bands has a local peak of 12 at 4.9 eV. For light polarised across c, the ε₂ of the transitions between bands is already over 1 at 0.3 eV, the lowest energy that is looked at, so no onset is given. A clear window, in which it stays under 1 just above the plasmon, is looked for only where the plasmon lies under 5 eV.", "The absorption of a small sphere of it in water has no strong, clear peak between 0.5 and 5 eV, but rises to 38 μm² per μm³ by 5 eV. The sphere's plasmon needs ε₁ near −3.5 and a small ε₂.", "From 0.58 eV to 1.58 eV, ε₁ is negative for one polarisation and positive for another, and that is the widest of several such stretches. But to count as hyperbolic it has to be larger in size than ε₂ in both, and no such range is 0.05 eV wide. Within that stretch it comes nearest at 0.76 eV, where ε is −17 + 41i across c and 8.8 + 38i along c."]}, "run_times": {"this_property": ["r²SCAN single point with independent-particle optics (10 atoms, 507 k-points, 165 bands, k·p interpolation between the k-points): 2.0 min on 4 vCPUs (AMD EPYC)."]}}